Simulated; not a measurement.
{"formula": "C13H11N3O2", "space_group": "P-1", "property": "orbital make-up of the electronic states", "method": {"name": "r²SCAN+rVV10, with Löwdin's projections of the states", "program": "our DFT code", "known_error": "In our tests on 61 crystals, our DFT code and VASP agreed within 0.05 eV on a centre and 1 point on a share nine times in ten, but another choice of orbitals often changes a share by 10 to 60% of itself, and typically moves a centre by 0.1 eV, or by 0.3 for an early metal's d and 0.7 for a metal's p."}, "notes": ["Our DFT code projects the states on free atoms' orbitals, made orthogonal by Löwdin's method, and our own script averages over energy, so counts and shares are approximate.", "A shell's centre is the mean energy of the middle 80% of its filled states, over all its element's atoms, and its marks are the means around their 10% and 90% points. Its count includes its share of the bonds, so a formally empty shell has one too.", "Energies are from the valence-band top, and states are counted down to −12 eV. A shell may have gaps between its marks, so its centre is a mean and needn't be a level. Weight in a distant band can pull a mark far out, and the centre too.", "The shares of the highest filled and the lowest empty state are means over any states that are degenerate with them. Those within 0.3 eV can differ, since a flatter band nearby can outweigh that state.", "The rest of the states lies in shells that aren't named, such as most elements' outer s, or in no orbital, as between the atoms.", "The remaining notes are on the crystal's structure and ground state.", "In a crystal of molecules, the gap in r²SCAN+rVV10 was typically 35 to 45% narrower than by G₀W₀ in our tests."], "caution": "Some of these results are doubtful; see the notes after them.", "structure": {"cell": {"a": 7.524, "b": 8.512, "c": 9.322, "alpha": 67.9, "beta": 76.64, "gamma": 86.52}, "sites": [["C", "2i", 0.0385, 0.0652, 0.2028], ["C", "2i", 0.0494, 0.219, 0.6089], ["C", "2i", 0.0713, 0.0378, 0.6574], ["C", "2i", 0.1603, 0.996, 0.1049], ["C", "2i", 0.1631, 0.816, 0.1569], ["C", "2i", 0.2096, 0.9626, 0.5635], ["C", "2i", 0.2694, 0.0988, 0.9581], ["C", "2i", 0.2769, 0.7467, 0.0514], ["C", "2i", 0.2778, 0.569, 0.0908], ["C", "2i", 0.3385, 0.5242, 0.6823], ["C", "2i", 0.3473, 0.7035, 0.5634], ["C", "2i", 0.38, 0.0278, 0.8602], ["C", "2i", 0.3837, 0.8515, 0.907], ["H", "2i", 0.0308, 0.2017, 0.1656], ["H", "2i", 0.1123, 0.449, 0.4246], ["H", "2i", 0.2018, 0.4681, 0.7118], ["H", "2i", 0.217, 0.2742, 0.3914], ["H", "2i", 0.2642, 0.2351, 0.9254], ["H", "2i", 0.3105, 0.7105, 0.4543], ["H", "2i", 0.3726, 0.5214, 0.7908], ["H", "2i", 0.4358, 0.447, 0.6333], ["H", "2i", 0.4656, 0.1052, 0.7476], ["H", "2i", 0.4721, 0.7952, 0.8312], ["H", "2i", 0.481, 0.7654, 0.5333], ["O", "2i", 0.2136, 0.7947, 0.6382], ["O", "2i", 0.3107, 0.0404, 0.4353], ["N", "2i", 0.0642, 0.7125, 0.2985], ["N", "2i", 0.1447, 0.3247, 0.4686], ["N", "2i", 0.2794, 0.4245, 0.1183]], "relaxed_in": "r²SCAN+rVV10", "starting_structure": "a measured one from the Crystallography Open Database"}, "values": {"filled_shells": {"C 2p": {"electrons_per_atom": 2.6, "centre_eV": -5.34, "lower_mark_eV": -9.7, "upper_mark_eV": -1.8}, "H 1s": {"electrons_per_atom": 0.7, "centre_eV": -5.94, "lower_mark_eV": -10.2, "upper_mark_eV": -3.1}, "O 2p": {"electrons_per_atom": 4.4, "centre_eV": -4.28, "lower_mark_eV": -8.3, "upper_mark_eV": -1.6}, "N 2p": {"electrons_per_atom": 3.8, "centre_eV": -4.22, "lower_mark_eV": -9.0, "upper_mark_eV": -0.9}}, "shares_within_0.3_eV_of_the_valence_band_top_percent": {"C 2p": 50, "N 2p": 47, "O 2p": 1, "the rest": 1}, "shares_within_0.3_eV_of_the_conduction_band_bottom_percent": {"C 2p": 81, "O 2p": 9, "N 2p": 8, "the rest": 3}, "shares_of_the_highest_filled_state_percent": {"C 2p": 49, "N 2p": 48, "O 2p": 1, "the rest": 1}, "shares_of_the_lowest_empty_state_percent": {"C 2p": 81, "O 2p": 9, "N 2p": 7, "the rest": 3}}, "ground_state": {"method": "r²SCAN+rVV10", "program": "our DFT code", "energy_above_hull_meV_per_atom": 202, "magnetic_order": "none"}, "notes_on_the_results": {"notes": ["What a shell has below the lowest energy that is counted, as in the 2s bands of N, O and F, is left out, so its count can be short. That limit may run through a band here, so the marks and centres of H 1s may depend on it.", "The remaining notes are on the crystal's structure and ground state.", "Its volume ends 7% smaller than in the measured structure from which it began. The calculation leaves out thermal and zero-point expansion."]}, "run_times": {"this_property": ["Our DFT code, r²SCAN+rVV10 single point with density of states (58 atoms, 48 k-points, 392-point k-mesh for the density of states): 1.9 min on 16 vCPUs (AMD EPYC)."]}}